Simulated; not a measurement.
{"series": "Core levels after adsorption of HfCp(NMe2)3 on α-cristobalite SiO₂(101)", "what_changes": "how the surface is ended", "about": "These values are gathered from the members' own records, and the series may have further members that aren't given here. A pair of members is compared in the methods that have both. The methods disagree on it if two put it in opposite orders, each by more than any stated margin, and it's otherwise too close to tell if one is within that margin. Signs are counted likewise. A percentage is null where the mean size is within the margin. Agreement between methods doesn't show that they're right.", "quantities": [{"quantity": "Hf 4f7/2 binding energy from the clean face's vacuum level, in eV", "methods_and_checks": ["Plane-wave PAW DFT in VASP 6.6.1, as the difference of total energies with and without a core hole, corrected on a surface for the hole's periodic images. Each functional takes the same structure, which r²SCAN+rVV10 in our DFT code relaxed, mostly from a learned potential's proposal. Each element's binding energies are tied to one measured line, so the functionals' agreement on their size shows little, and it's their changes between members that test them. The runs have a frozen core, and on our test molecules r²SCAN's 2p shifts of Al, Si, P and S were on average 6 to 7% larger than all-electron PySCF's, by up to 0.6 eV, and some metals' were off by as large a share or more. A small shift whose initial- and final-state parts nearly cancel can be off by a larger one. A member with unlike atoms of an element gives the sort that its note names. Unless the quantity names an element, that atom can be of another element from one member to the next, as the one that binds comes first. Outside metals each face has its own zero, its vacuum level, so a change of binding energy between faces includes that of their potentials, and spectra wouldn't show it as it stands. Members can differ in their site and coverage, and their own records have the known errors."], "members": [{"member": "α-cristobalite SiO₂(101) with 4.9 single silanols per nm²", "note": "4f7/2 of Hf in HfCp(NMe2)3 (which has no bond to the surface), bonded to 3 N and 5 C; its sort is unchecked against measurements", "r²SCAN": 21.22, "HSE06": 21.14, "PBEsol": 20.93}, {"member": "α-cristobalite SiO₂(101) with 2.4 OSiMe₃ and 2.4 OH per nm²", "note": "4f7/2 of Hf in HfCp(NMe2)3 (which has no bond to the surface), bonded to 3 N and 5 C; its sort is unchecked against measurements", "r²SCAN": 19.74, "HSE06": 19.68, "PBEsol": 19.43}], "agreement": {"margin": 0.1, "all methods": {"on_each_member's_sign": {"agree": 2, "disagree": 0}, "on_each_pair's_order": {"agree": 1, "disagree": 0}}, "HSE06 against r²SCAN": {"on_each_member's_sign": {"agree": 2, "disagree": 0}, "on_each_pair's_order": {"agree": 1, "disagree": 0}, "mean_difference": -0.07, "mean_absolute_difference_as_percent_of_the_mean_size": 0.3, "mean_absolute_difference_in_changes_between_members_as_percent_of_their_mean_size": 1.4}, "PBEsol against r²SCAN": {"on_each_member's_sign": {"agree": 2, "disagree": 0}, "on_each_pair's_order": {"agree": 1, "disagree": 0}, "mean_difference": -0.3, "mean_absolute_difference_as_percent_of_the_mean_size": 1.5, "mean_absolute_difference_in_changes_between_members_as_percent_of_their_mean_size": 1.4}}}, {"quantity": "shift from free HfCp(NMe2)3's Hf bonded to 3 N and 5 C, in eV", "methods_and_checks": ["Plane-wave PAW DFT in VASP 6.6.1, as the difference of total energies with and without a core hole, corrected on a surface for the hole's periodic images. Each functional takes the same structure, which r²SCAN+rVV10 in our DFT code relaxed, mostly from a learned potential's proposal. Each element's binding energies are tied to one measured line, so the functionals' agreement on their size shows little, and it's their changes between members that test them. The runs have a frozen core, and on our test molecules r²SCAN's 2p shifts of Al, Si, P and S were on average 6 to 7% larger than all-electron PySCF's, by up to 0.6 eV, and some metals' were off by as large a share or more. A small shift whose initial- and final-state parts nearly cancel can be off by a larger one. A member with unlike atoms of an element gives the sort that its note names. Unless the quantity names an element, that atom can be of another element from one member to the next, as the one that binds comes first. Outside metals each face has its own zero, its vacuum level, so a change of binding energy between faces includes that of their potentials, and spectra wouldn't show it as it stands. Members can differ in their site and coverage, and their own records have the known errors."], "members": [{"member": "α-cristobalite SiO₂(101) with 4.9 single silanols per nm²", "note": "4f7/2 of Hf in HfCp(NMe2)3 (which has no bond to the surface), bonded to 3 N and 5 C; counted from free HfCp(NMe2)3's Hf bonded to 3 N and 5 C; its sort is unchecked against measurements", "r²SCAN": 0.77, "HSE06": 0.76, "PBEsol": 0.75}, {"member": "α-cristobalite SiO₂(101) with 2.4 OSiMe₃ and 2.4 OH per nm²", "note": "4f7/2 of Hf in HfCp(NMe2)3 (which has no bond to the surface), bonded to 3 N and 5 C; counted from free HfCp(NMe2)3's Hf bonded to 3 N and 5 C; its sort is unchecked against measurements", "r²SCAN": -0.7, "HSE06": -0.71, "PBEsol": -0.74}], "agreement": {"margin": 0.1, "all methods": {"on_each_member's_sign": {"agree": 2, "disagree": 0}, "on_each_pair's_order": {"agree": 1, "disagree": 0}}, "HSE06 against r²SCAN": {"on_each_member's_sign": {"agree": 2, "disagree": 0}, "on_each_pair's_order": {"agree": 1, "disagree": 0}, "mean_difference": -0.01, "mean_absolute_difference_as_percent_of_the_mean_size": 1.4, "mean_absolute_difference_in_changes_between_members_as_percent_of_their_mean_size": 0.0}, "PBEsol against r²SCAN": {"on_each_member's_sign": {"agree": 2, "disagree": 0}, "on_each_pair's_order": {"agree": 1, "disagree": 0}, "mean_difference": -0.03, "mean_absolute_difference_as_percent_of_the_mean_size": 4.1, "mean_absolute_difference_in_changes_between_members_as_percent_of_their_mean_size": 1.4}}}, {"quantity": "N 1s binding energy from the clean face's vacuum level, in eV", "methods_and_checks": ["Plane-wave PAW DFT in VASP 6.6.1, as the difference of total energies with and without a core hole, corrected on a surface for the hole's periodic images. Each functional takes the same structure, which r²SCAN+rVV10 in our DFT code relaxed, mostly from a learned potential's proposal. Each element's binding energies are tied to one measured line, so the functionals' agreement on their size shows little, and it's their changes between members that test them. The runs have a frozen core, and on our test molecules r²SCAN's 2p shifts of Al, Si, P and S were on average 6 to 7% larger than all-electron PySCF's, by up to 0.6 eV, and some metals' were off by as large a share or more. A small shift whose initial- and final-state parts nearly cancel can be off by a larger one. A member with unlike atoms of an element gives the sort that its note names. Unless the quantity names an element, that atom can be of another element from one member to the next, as the one that binds comes first. Outside metals each face has its own zero, its vacuum level, so a change of binding energy between faces includes that of their potentials, and spectra wouldn't show it as it stands. Members can differ in their site and coverage, and their own records have the known errors."], "members": [{"member": "α-cristobalite SiO₂(101) with 4.9 single silanols per nm²", "note": "1s of N in HfCp(NMe2)3 (which has no bond to the surface), bonded to 2 C and Hf; its sort is unchecked against measurements", "r²SCAN": 403.62, "HSE06": 403.66, "PBEsol": 403.79}, {"member": "α-cristobalite SiO₂(101) with 2.4 OSiMe₃ and 2.4 OH per nm²", "note": "1s of N in HfCp(NMe2)3 (which has no bond to the surface), bonded to 2 C and Hf; its sort is unchecked against measurements", "r²SCAN": 402.11, "HSE06": 402.13, "PBEsol": 402.27}], "agreement": {"margin": 0.1, "all methods": {"on_each_member's_sign": {"agree": 2, "disagree": 0}, "on_each_pair's_order": {"agree": 1, "disagree": 0}}, "HSE06 against r²SCAN": {"on_each_member's_sign": {"agree": 2, "disagree": 0}, "on_each_pair's_order": {"agree": 1, "disagree": 0}, "mean_difference": 0.03, "mean_absolute_difference_as_percent_of_the_mean_size": 0.0, "mean_absolute_difference_in_changes_between_members_as_percent_of_their_mean_size": 1.3}, "PBEsol against r²SCAN": {"on_each_member's_sign": {"agree": 2, "disagree": 0}, "on_each_pair's_order": {"agree": 1, "disagree": 0}, "mean_difference": 0.165, "mean_absolute_difference_as_percent_of_the_mean_size": 0.0, "mean_absolute_difference_in_changes_between_members_as_percent_of_their_mean_size": 0.7}}}, {"quantity": "shift from free HfCp(NMe2)3's N bonded to 2 C and Hf, in eV", "methods_and_checks": ["Plane-wave PAW DFT in VASP 6.6.1, as the difference of total energies with and without a core hole, corrected on a surface for the hole's periodic images. Each functional takes the same structure, which r²SCAN+rVV10 in our DFT code relaxed, mostly from a learned potential's proposal. Each element's binding energies are tied to one measured line, so the functionals' agreement on their size shows little, and it's their changes between members that test them. The runs have a frozen core, and on our test molecules r²SCAN's 2p shifts of Al, Si, P and S were on average 6 to 7% larger than all-electron PySCF's, by up to 0.6 eV, and some metals' were off by as large a share or more. A small shift whose initial- and final-state parts nearly cancel can be off by a larger one. A member with unlike atoms of an element gives the sort that its note names. Unless the quantity names an element, that atom can be of another element from one member to the next, as the one that binds comes first. Outside metals each face has its own zero, its vacuum level, so a change of binding energy between faces includes that of their potentials, and spectra wouldn't show it as it stands. Members can differ in their site and coverage, and their own records have the known errors."], "members": [{"member": "α-cristobalite SiO₂(101) with 4.9 single silanols per nm²", "note": "1s of N in HfCp(NMe2)3 (which has no bond to the surface), bonded to 2 C and Hf; counted from free HfCp(NMe2)3's N bonded to 2 C and Hf (the mean of 3 such atoms, at 402.88 eV in r²SCAN, which lie from 402.71 to 402.98); its sort is unchecked against measurements", "r²SCAN": 0.74, "HSE06": 0.78, "PBEsol": 0.71}, {"member": "α-cristobalite SiO₂(101) with 2.4 OSiMe₃ and 2.4 OH per nm²", "note": "1s of N in HfCp(NMe2)3 (which has no bond to the surface), bonded to 2 C and Hf; counted from free HfCp(NMe2)3's N bonded to 2 C and Hf (the mean of 3 such atoms, at 402.88 eV in r²SCAN, which lie from 402.71 to 402.98); its sort is unchecked against measurements", "r²SCAN": -0.77, "HSE06": -0.74, "PBEsol": -0.8}], "agreement": {"margin": 0.1, "all methods": {"on_each_member's_sign": {"agree": 2, "disagree": 0}, "on_each_pair's_order": {"agree": 1, "disagree": 0}}, "HSE06 against r²SCAN": {"on_each_member's_sign": {"agree": 2, "disagree": 0}, "on_each_pair's_order": {"agree": 1, "disagree": 0}, "mean_difference": 0.035, "mean_absolute_difference_as_percent_of_the_mean_size": 4.6, "mean_absolute_difference_in_changes_between_members_as_percent_of_their_mean_size": 0.7}, "PBEsol against r²SCAN": {"on_each_member's_sign": {"agree": 2, "disagree": 0}, "on_each_pair's_order": {"agree": 1, "disagree": 0}, "mean_difference": -0.03, "mean_absolute_difference_as_percent_of_the_mean_size": 4.0, "mean_absolute_difference_in_changes_between_members_as_percent_of_their_mean_size": 0.0}}}, {"quantity": "C 1s binding energy from the clean face's vacuum level, in eV", "methods_and_checks": ["Plane-wave PAW DFT in VASP 6.6.1, as the difference of total energies with and without a core hole, corrected on a surface for the hole's periodic images. Each functional takes the same structure, which r²SCAN+rVV10 in our DFT code relaxed, mostly from a learned potential's proposal. Each element's binding energies are tied to one measured line, so the functionals' agreement on their size shows little, and it's their changes between members that test them. The runs have a frozen core, and on our test molecules r²SCAN's 2p shifts of Al, Si, P and S were on average 6 to 7% larger than all-electron PySCF's, by up to 0.6 eV, and some metals' were off by as large a share or more. A small shift whose initial- and final-state parts nearly cancel can be off by a larger one. A member with unlike atoms of an element gives the sort that its note names. Unless the quantity names an element, that atom can be of another element from one member to the next, as the one that binds comes first. Outside metals each face has its own zero, its vacuum level, so a change of binding energy between faces includes that of their potentials, and spectra wouldn't show it as it stands. Members can differ in their site and coverage, and their own records have the known errors."], "members": [{"member": "α-cristobalite SiO₂(101) with 4.9 single silanols per nm²", "note": "1s of C in HfCp(NMe2)3 (which has no bond to the surface), bonded to H, 2 C and Hf; its sort is unchecked against measurements", "r²SCAN": 290.3, "HSE06": 290.4, "PBEsol": 290.33}, {"member": "α-cristobalite SiO₂(101) with 2.4 OSiMe₃ and 2.4 OH per nm²", "note": "1s of C in HfCp(NMe2)3 (which has no bond to the surface), bonded to 3 H and N; its sort is unchecked against measurements", "r²SCAN": 290.01, "HSE06": 290.03, "PBEsol": 289.97}]}, {"quantity": "shift from free HfCp(NMe2)3's C bonded to H, 2 C and Hf, in eV", "methods_and_checks": ["Plane-wave PAW DFT in VASP 6.6.1, as the difference of total energies with and without a core hole, corrected on a surface for the hole's periodic images. Each functional takes the same structure, which r²SCAN+rVV10 in our DFT code relaxed, mostly from a learned potential's proposal. Each element's binding energies are tied to one measured line, so the functionals' agreement on their size shows little, and it's their changes between members that test them. The runs have a frozen core, and on our test molecules r²SCAN's 2p shifts of Al, Si, P and S were on average 6 to 7% larger than all-electron PySCF's, by up to 0.6 eV, and some metals' were off by as large a share or more. A small shift whose initial- and final-state parts nearly cancel can be off by a larger one. A member with unlike atoms of an element gives the sort that its note names. Unless the quantity names an element, that atom can be of another element from one member to the next, as the one that binds comes first. Outside metals each face has its own zero, its vacuum level, so a change of binding energy between faces includes that of their potentials, and spectra wouldn't show it as it stands. Members can differ in their site and coverage, and their own records have the known errors."], "members": [{"member": "α-cristobalite SiO₂(101) with 4.9 single silanols per nm²", "note": "1s of C in HfCp(NMe2)3 (which has no bond to the surface), bonded to H, 2 C and Hf; counted from free HfCp(NMe2)3's C bonded to H, 2 C and Hf; its sort is unchecked against measurements", "r²SCAN": 0.37, "HSE06": 0.37, "PBEsol": 0.34}, {"member": "α-cristobalite SiO₂(101) with 2.4 OSiMe₃ and 2.4 OH per nm²", "note": "1s of C in HfCp(NMe2)3 (which has no bond to the surface), bonded to H, 2 C and Hf; counted from free HfCp(NMe2)3's C bonded to H, 2 C and Hf; its sort is unchecked against measurements", "r²SCAN": -0.74, "HSE06": -0.73, "PBEsol": -0.76}], "agreement": {"margin": 0.1, "all methods": {"on_each_member's_sign": {"agree": 2, "disagree": 0}, "on_each_pair's_order": {"agree": 1, "disagree": 0}}, "HSE06 against r²SCAN": {"on_each_member's_sign": {"agree": 2, "disagree": 0}, "on_each_pair's_order": {"agree": 1, "disagree": 0}, "mean_difference": 0.005, "mean_absolute_difference_as_percent_of_the_mean_size": 0.9, "mean_absolute_difference_in_changes_between_members_as_percent_of_their_mean_size": 0.9}, "PBEsol against r²SCAN": {"on_each_member's_sign": {"agree": 2, "disagree": 0}, "on_each_pair's_order": {"agree": 1, "disagree": 0}, "mean_difference": -0.025, "mean_absolute_difference_as_percent_of_the_mean_size": 4.5, "mean_absolute_difference_in_changes_between_members_as_percent_of_their_mean_size": 0.9}}}, {"quantity": "shift from free HfCp(NMe2)3's C bonded to 3 H and N, in eV", "methods_and_checks": ["Plane-wave PAW DFT in VASP 6.6.1, as the difference of total energies with and without a core hole, corrected on a surface for the hole's periodic images. Each functional takes the same structure, which r²SCAN+rVV10 in our DFT code relaxed, mostly from a learned potential's proposal. Each element's binding energies are tied to one measured line, so the functionals' agreement on their size shows little, and it's their changes between members that test them. The runs have a frozen core, and on our test molecules r²SCAN's 2p shifts of Al, Si, P and S were on average 6 to 7% larger than all-electron PySCF's, by up to 0.6 eV, and some metals' were off by as large a share or more. A small shift whose initial- and final-state parts nearly cancel can be off by a larger one. A member with unlike atoms of an element gives the sort that its note names. Unless the quantity names an element, that atom can be of another element from one member to the next, as the one that binds comes first. Outside metals each face has its own zero, its vacuum level, so a change of binding energy between faces includes that of their potentials, and spectra wouldn't show it as it stands. Members can differ in their site and coverage, and their own records have the known errors."], "members": [{"member": "α-cristobalite SiO₂(101) with 4.9 single silanols per nm²", "note": "1s of C in HfCp(NMe2)3 (which has no bond to the surface), bonded to 3 H and N; counted from free HfCp(NMe2)3's C bonded to 3 H and N; its sort is unchecked against measurements", "r²SCAN": 0.61, "HSE06": 0.59, "PBEsol": 0.61}, {"member": "α-cristobalite SiO₂(101) with 2.4 OSiMe₃ and 2.4 OH per nm²", "note": "1s of C in HfCp(NMe2)3 (which has no bond to the surface), bonded to 3 H and N; counted from free HfCp(NMe2)3's C bonded to 3 H and N; its sort is unchecked against measurements", "r²SCAN": -0.75, "HSE06": -0.74, "PBEsol": -0.76}], "agreement": {"margin": 0.1, "all methods": {"on_each_member's_sign": {"agree": 2, "disagree": 0}, "on_each_pair's_order": {"agree": 1, "disagree": 0}}, "HSE06 against r²SCAN": {"on_each_member's_sign": {"agree": 2, "disagree": 0}, "on_each_pair's_order": {"agree": 1, "disagree": 0}, "mean_difference": -0.005, "mean_absolute_difference_as_percent_of_the_mean_size": 2.2, "mean_absolute_difference_in_changes_between_members_as_percent_of_their_mean_size": 2.2}, "PBEsol against r²SCAN": {"on_each_member's_sign": {"agree": 2, "disagree": 0}, "on_each_pair's_order": {"agree": 1, "disagree": 0}, "mean_difference": -0.005, "mean_absolute_difference_as_percent_of_the_mean_size": 0.7, "mean_absolute_difference_in_changes_between_members_as_percent_of_their_mean_size": 0.7}}}]}